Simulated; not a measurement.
{"formula": "Ba2YAlS5", "space_group": "Cmc2_1", "property": "Pockels effect", "method": {"name": "r²SCAN perturbation theory for χ⁽²⁾, the Raman tensors and the Born charges, and r²SCAN+rVV10 finite displacements for the vibrations at Γ, in a clamped cell at 0 K and at low optical frequency", "program": "The DFT code, with our own scripts for combining those by Veithen, Gonze and Ghosez's formula", "known_error": "In our tests on ten bulk crystals with gaps over 1.5 eV in r²SCAN, a main entry was typically 16% from the measured one and 0.6 to 1.3 times it, but three or four times off against films of AlN and GaN, and other entries were rougher."}, "notes": ["r is in Voigt's notation, with x, y and z along a, b and c. Symmetry gives the entries that aren't listed, and all change sign in the inverted crystal.", "Each largest value is over all polarisations of the light and directions of the field. The field's sense, which isn't given, is the one that makes r positive, and its parts' signs follow that.", "A field E changes the refractive index n by −n³rE/2.", "The remaining notes are on the crystal's structure and ground state.", "The gap in r²SCAN+rVV10 is typically 20 to 30% too narrow, by our tests."], "structure": {"cell": {"a": 4.031, "b": 17.928, "c": 12.94}, "sites": [["Ba", "4a", 0, 0.1174, 0], ["Ba", "4a", 0, 0.1299, 0.3568], ["Y", "4a", 0, 0.2037, 0.6562], ["Al", "4a", 0, 0.4431, 0.258], ["S", "4a", 0, 0.042, 0.6654], ["S", "4a", 0, 0.2963, 0.0182], ["S", "4a", 0, 0.3196, 0.3042], ["S", "4a", 0, 0.349, 0.6761], ["S", "4a", 0, 0.498, 0.9069]], "relaxed_in": "r²SCAN+rVV10", "starting_structure": "a calculated one from the Alexandria database"}, "values": {"largest_r_pm_per_V": 1.77, "largest_n3r_pm_per_V": 18.5, "largest_n3r_over_the_permittivity_along_the_field_pm_per_V": 1.67, "of_the_largest_r": {"light_polarised": "at θ = 58° from z and φ = 90° from x", "field": "at θ = 37° from z and φ = 90° from x", "electrons_part_pm_per_V": 0.74, "ions_part_pm_per_V": 1.04, "clamped_permittivity_along_the_field": 11.0, "vibrations_that_give_most": [{"frequency_cm-1": 46, "part_pm_per_V": 0.53, "kinetic_energy": "47% on Ba, 33% on S and 15% on Y"}, {"frequency_cm-1": 96, "part_pm_per_V": 0.43, "kinetic_energy": "49% on S, 27% on Ba and 15% on Al"}]}, "r_pm_per_V": {"r23": -1.66, "r42": -1.17, "r33": -0.83, "r13": 0.48, "r51": 0.37}, "electrons_parts_pm_per_V": {"r23": -0.57, "r42": -0.58, "r33": -0.43, "r13": 0.39, "r51": 0.41}, "ions_parts_pm_per_V": {"r23": -1.09, "r42": -0.59, "r33": -0.41, "r13": 0.09, "r51": -0.04}, "refractive_indices_for_light_polarised": {"along a": 2.247, "along b": 2.19, "along c": 2.17}}, "ground_state": {"method": "r²SCAN+rVV10", "program": "dft", "energy_above_hull_meV_per_atom": 24, "magnetic_order": "none"}, "notes_on_the_results": {"notes": ["The electrons' response keeps r²SCAN's own gap, which is about 2.5 eV on its k-mesh, though a mesh can miss the band edges. The cell is clamped, as above its acoustic resonances, so the part that a piezoelectric strain adds is left out.", "The product n³r is largest for about the same light and field as r.", "The ratio of n³r to the clamped permittivity along the field is largest for about the same light and field as r."]}, "run_times": {"this_property": ["r²SCAN DFPT Raman tensors and χ⁽²⁾ with their ground state (18 atoms, 20 k-points, 160-point k-mesh for the density and further k-points of its own for the field's response): 4.3 min on 16 vCPUs (Intel Xeon).", "r²SCAN+rVV10 finite-difference Γ-point phonons with their ground state (18 atoms, 40 k-points): 4.2 min on 16 vCPUs (Intel Xeon).", "r²SCAN DFPT permittivity and Born charges with their ground state (18 atoms, 40 k-points, further k-points of its own for the field's response): 29 s on 16 vCPUs (AMD EPYC).", "Together these used 2.4 vCPU-hours."]}}